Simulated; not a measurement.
{"formula": "InAs", "space_group": "F-43m", "property": "point defect", "of": {"defect": "P on In's site"}, "method": {"name": "r²SCAN+rVV10 supercell at one k-point, searched from several starting structures in PBEsol, corrected for its size, and set against HSE06's band edges, with the energies of the states that are stable or nearly so from a larger supercell of 128 atoms", "program": "VASP 6.6.1, with our DFT code for the band edges and the permittivity, and pydefect 0.10.1 for the correction", "known_error": "This sort of defect wasn't checked systematically, but donors' levels deeper than 0.1 eV were 0.4 eV from measured ones on average, and anion vacancies' 0.6 eV; formation energies were 0.5 eV off for Schottky and Frenkel pairs, nearly all in halides, and a like calculation of neutral oxygen vacancies was 0.8 eV off; those tests had no larger supercell. This method failed a later check on impurities in Ge, which was that check's only host with a gap under 1 eV. It missed 7 of 21 measured levels, and we allowed at most a fifth. With each missed one put at a band edge, it was off by 24% of the gap on average, and a guess of mid-gap by 23%. That leaves out 9 more, which it hadn't settled or hadn't been run for."}, "notes": ["Charges from +2 to −4 were calculated, in a supercell of 54 atoms whose images lie 12.9 Å apart. There, at one mean-value k-point, away from Γ, VASP relaxed 27 defect structures with PBEsol, and then, with r²SCAN+rVV10, the best at each charge that the defect held. A relaxation stops, often at its first step in the second functional, once it is predicted to gain under 4 meV more in the first or 8 meV in the second, and that gain is counted. One that runs out of steps may have up to 50 meV left. The size correction (after Kumagai and Oba) uses a static permittivity of 14.9, from our DFT code's perturbation theory with r²SCAN. That functional gives this crystal a direct gap of only 0.15 eV, so the permittivity is a rough one, from a coarse k-mesh that avoids the points of high symmetry.", "Only the nearest neighbours are listed, so longer bonds may be left out."], "caution": "Some of these results are doubtful; see the notes after them.", "structure": {"cell": {"a": 6.082}, "sites": [["In", "4a", 0, 0, 0], ["As", "4c", 0.25, 0.25, 0.25]], "relaxed_in": "r²SCAN+rVV10", "starting_structure": "a measured one from the Crystallography Open Database"}, "values": {"host_band_gap_eV": 0.43, "stable_charges": [2, 1, 0], "further_charges_may_be_stable": true, "transition_levels": [{"charges": "+2/+1", "above_valence_band_eV": 0.37, "below_conduction_band_eV": 0.06}, {"charges": "+1/0", "above_valence_band_eV": null, "below_conduction_band_eV": null}], "formation_energy_with_fermi_level_at_valence_band_top_eV": {"+2": 0.84, "+1": 1.21, "0": null}, "formation_energy_with_fermi_level_in_mid_gap_eV": 1.26, "growth_for_these_energies": {"favours_the_defect": "most", "chemical_potentials_from_elements_at_0_K_eV": {"P": 0.0, "In": -0.72}, "in_equilibrium_with": ["elemental As", "elemental P"]}, "unpaired_electrons": {"+2": 0, "+1": 1}}, "ground_state": {"method": "r²SCAN+rVV10", "program": "our DFT code", "energy_above_hull_meV_per_atom": 0, "magnetic_order": "none"}, "notes_on_the_results": {"notes": ["Aligned by the mean electrostatic potential, HSE06's valence-band top lies 0.14 eV below r²SCAN+rVV10's, and its conduction-band bottom 0.16 eV above r²SCAN+rVV10's, whose gap is 0.13 eV with the supercell's settings. Unless it is said below, a deep level stays put while those edges move, so its depth changes by that edge's shift.", "With r²SCAN+rVV10, VASP also relaxed the states that are stable or nearly so in a larger supercell, of 128 atoms whose images lie 17.2 Å apart, and corrected them likewise. That changed their energies by −0.14 eV at +2, +0.02 eV at +1 and +0.16 eV at 0. The results include those changes, while the structures and any other state's energy are the first cell's. Counting from the valence-band top, the first cell alone gave (+2/+1) at 0.21 eV; (+1/0) not settled. A still larger cell might move (+2/+1) and the formation energy by up to as much again, either way.", "The level (+1/0) isn't given: a further electron may well be held like the one before it, but this method can't show how deeply. It isn't known whether the defect can turn negative.", "At a charge of +2, it has 4 As at 2.40 Å, where In had 4 As at 2.63 Å. At a charge of +1, with one unpaired electron and 55% of the atoms' spin on one P and two As, it has 4 As at 2.41 to 2.49 Å, where In had 4 As at 2.63 Å.", "These further numbers aren't settled. By r²SCAN+rVV10's own states, at +2, +1, 0, −1, −2, −3 and −4, (+1/0) lies 0.21 eV inside the conduction band. At a charge of +1 the search for a trapped electron found one that is bound by 0.23 eV, but only 18% of it lies on its leading atom. The distortion that traps the electron costs 0.19 eV, so that its light would peak at 0.01 eV.", "These numbers aren't settled, and are only for information. With the Fermi level at the valence-band top, the formation energy came out at 1.63 eV or less at a charge of 0 and 8.45 eV at −4. A bound isn't a run's energy, but that of the next charge with a weakly bound carrier added.", "With the Fermi level at the valence-band top, the formation energy is 3.01 eV at a charge of −1, 4.60 eV at −2 and 6.51 eV at −3. By these runs those charges are never stable, and in a larger cell the defect may not keep them.", "This defect has settled charges or levels only in r²SCAN+rVV10, so no other functional confirms them.", "Across a series of dopants on In's site in this crystal, r²SCAN+rVV10 and HSE06 only partly agree on the trend of the levels that both give as values. Among 14 dopants, 27 pairs of those levels have the same charges and lie at least 5% of the gap apart in some functional, and both put 20 of these pairs in the same order. That leaves out any level that one of them doesn't settle, on which they may agree less. On whether a dopant can turn positive, negative, both or neither anywhere in the gap, they agree for 20 of the 21 whose stable charges both give. DD-RSH-CAM has too few of those levels to be compared.", "The remaining notes are on the crystal's structure and ground state.", "In r²SCAN+rVV10, a gap as narrow as this crystal's is often half the real one, or less."]}, "run_times": {"this_property": ["Our DFT code, r²SCAN single point, 2 runs (2 atoms): 2 s (6×6×6 k-mesh) and 6 s (9×9×9 k-mesh) on 4 vCPUs (AMD EPYC 9R45).", "Our DFT code, r²SCAN single point with band energies, 4 runs (2 atoms, 7×7×7 k-mesh): from 3 s (bands at 2 k-points) to 5 s (bands at 4 k-points) on 4 vCPUs, summing to 16 s.", "Our DFT code, HSE06 single point with band energies, 2 runs (2 atoms, 7×7×7 k-mesh): 5 s (bands at 1 k-point) and 17 s (bands at 2 k-points) on 16 vCPUs (AMD EPYC).", "Our DFT code, r²SCAN DFPT permittivity and Born charges with their ground state (2 atoms, 5×5×5 k-mesh): 16 s on 4 vCPUs (Intel Xeon Platinum 8488C).", "Our DFT code, r²SCAN DFPT Γ-point phonons with their ground state (2 atoms, 5×5×5 k-mesh): 31 s on 4 vCPUs (Intel Xeon Platinum 8259CL).", "pydefect, finite-size charge corrections, 38 runs: 1 to 3 s each on 4 vCPUs, summing to 80 s.", "Its runs, timed or not, include those on the perfect crystal, and any on an element, but not those behind its hull of competing phases."]}}